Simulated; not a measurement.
{"formula": "LaYAg2Sn2", "space_group": "P3m1", "property": "Bader charges", "method": {"name": "r²SCAN, with Bader's analysis of the density", "program": "our DFT code", "known_error": "In our tests on over 100 crystals, our DFT code's and VASP's mean charges of an element differed by 0.01 e in the median, and by about 0.3 e at most, in perchlorates, where our DFT code's match a calculation with all the electrons."}, "notes": ["Sites are numbered by element in the order of the structure's list, and are given only where an element's atoms differ by 0.05 e or more.", "A Bader charge is not an oxidation state: in a salt it's usually smaller, and in an alloy it also counts how the atoms share the space.", "Our own script averages the atoms' charges, and gives any maximum of the density on a bond between two like atoms of a non-metal or metalloid to those atoms.", "Electrons between the atoms, as in an electride, count as an atom's unless the density has a maximum there.", "The values leave out spin–orbit coupling."], "values": {"mean_charges_e": {"La": 1.48, "Y": 1.68, "Ag": -0.74, "Sn": -0.84}, "charges_of_unlike_sites_e": {"Ag1": -0.81, "Ag2": -0.67, "Sn1": -0.81, "Sn2": -0.87}, "mean_basin_volumes_Å3": {"La": 24.0, "Y": 17.0, "Ag": 24.6, "Sn": 30.8}}, "structure": {"cell": {"a": 4.753, "c": 7.761}, "sites": [["La", "1a", 0, 0, 0], ["Y", "1a", 0, 0, 0.4971], ["Ag", "1b", "1/3", "2/3", 0.3199], ["Ag", "1c", "2/3", "1/3", 0.7715], ["Sn", "1b", "1/3", "2/3", 0.7092], ["Sn", "1c", "2/3", "1/3", 0.229]], "relaxed_in": "r²SCAN", "starting_structure": "a calculated one from the Open Quantum Materials Database"}, "ground_state": {"method": "r²SCAN", "program": "our DFT code", "energy_above_hull_meV_per_atom": 1, "magnetic_order": "none"}, "run_times": {"this_property": ["Our DFT code, r²SCAN single point with Bader charges (6 atoms, 756 k-points): 26 s on 4 vCPUs (AMD EPYC)."]}}